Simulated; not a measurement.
{"formula": "Co3RhAl4", "space_group": "P4/mmm", "property": "electric field gradients and quadrupole couplings", "method": {"name": "r²SCAN", "program": "dft", "known_error": "In our tests on 74 crystals, none a known magnet or with a U, 83 quadrupole couplings lay typically 10% from the measured ones, but small ones can be far off, and in four salts with nearly degenerate d orbitals Fe's Mössbauer splittings were mostly 1.6 to 3 times too large."}, "notes": ["The gradients are for atoms at rest. Vzz is the tensor's principal value of largest size. A coupling is the size of eQVzz/h, for the isotope's tabulated quadrupole moment Q (Stone, IAEA, INDC(NDS)-0833, 2021). A site's number counts its element's sites in the structure's order.", "The gradients are those of the magnetic state, whose order, uneven filling of the orbitals or slight distortion can give a site a gradient or an asymmetry that the structure's symmetry forbids. Where it makes a site's atoms differ, the largest is given. An NQR line leaves out the hyperfine field of that order, which would split it.", "The remaining notes are on the crystal's structure and ground state.", "r²SCAN puts the magnetic metals Cr, Fe and Co too low in energy beside many of their compounds, so one that has been made can seem unstable, most of all where that element is among its competing phases.", "r²SCAN can give a metal moments that are too large, or that the real one lacks, and can choose the wrong order."], "caution": "Some of these results are doubtful; see the notes after them.", "values": {"sites": {"Co1": {"Vzz_1e21_V_per_m2": -1.61, "asymmetry": 0.0, "isotope": "59Co", "quadrupole_coupling_size_MHz": 16.3, "highest_NQR_line_MHz": 3.5}, "Co2": {"Vzz_1e21_V_per_m2": -0.81, "asymmetry": 0.0, "isotope": "59Co", "quadrupole_coupling_size_MHz": 8.27, "highest_NQR_line_MHz": 1.77}, "Rh": {"Vzz_1e21_V_per_m2": 1.91, "asymmetry": 0.0}, "Al1": {"Vzz_1e21_V_per_m2": 0.06, "asymmetry": 0.0, "Vzz_axis": "along c (towards a neighbouring Al)", "isotope": "27Al", "quadrupole_coupling_size_MHz": 0.211, "highest_NQR_line_MHz": 0.063}, "Al2": {"Vzz_1e21_V_per_m2": 0.05, "asymmetry": 0.0, "Vzz_axis": "along c", "isotope": "27Al", "quadrupole_coupling_size_MHz": 0.171, "highest_NQR_line_MHz": 0.051}}}, "structure": {"cell": {"a": 2.887, "c": 11.376}, "sites": [["Co", "1a", 0, 0, 0], ["Co", "2g", 0, 0, 0.2441], ["Rh", "1b", 0, 0, 0.5], ["Al", "2h", 0.5, 0.5, 0.1219], ["Al", "2h", 0.5, 0.5, 0.3645]], "relaxed_in": "r²SCAN", "starting_structure": "a calculated one from the Alexandria database"}, "ground_state": {"method": "r²SCAN", "program": "dft", "energy_above_hull_meV_per_atom": 7, "magnetic_order": "ferrimagnetic", "kind_of_order_is_decided_in_this_method": false}, "notes_on_the_results": {"notes": ["At Al2, a coarser mesh of k-points changes the gradient by 14%.", "By Löwdin's projections, Al1's p orbital along the axis of Vzz holds 0.79 electrons, and the two across it 0.81 each on average; Al2's p orbital along the axis of Vzz holds 0.76 electrons, and the two across it 0.77 each on average. These counts move charge from anions to cations, so they compare only between sites with like neighbours, and to about 0.03 electron. In our tests an imbalance of under 0.2 electron followed the gradient poorly.", "At Co1, Co2 and Rh, a coarser mesh of k-points may change the gradient by up to a quarter, or by 0.04 × 10²¹ V/m² where it is small."]}, "run_times": {"this_property": ["r²SCAN single point with electric field gradients, 2 runs (8 atoms, spin-polarised): 28 s (1,936 k-points) and 62 s (3,920 k-points) on 16 vCPUs (AMD EPYC).", "r²SCAN single point (8 atoms, 1,152 k-points, spin-polarised): 94 s on 4 vCPUs (AMD EPYC).", "Together these used 30 vCPU-minutes."]}}